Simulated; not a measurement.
{"formula": "Cs2Ba3(P2O7)2", "space_group": "P2_12_12_1", "property": "relaxed structure and ground state", "method": {"name": "BEEF-vdW", "program": "VASP 6.6.1", "in_general": "The crystal is relaxed with density functional theory in VASP, a plane-wave PAW code, using BEEF-vdW, a nonlocal van der Waals functional that was trained on molecules, solids and surfaces, with spin. DFT starts from a learned potential's guess (PET-MAD or PET-OMat) where that lies near the starting structure, and from the starting structure too where the guess goes far. A few collinear magnetic orders are tried wherever a moment survives, and the relaxation keeps the starting symmetry unless such an order lowers it. All this is at 0 K, for perfectly ordered crystals, without zero-point energy, spin–orbit coupling or a Hubbard U. VASP gives the energies, forces and stresses, and our own optimiser moves the atoms and the cell, with the stress corrected for the finite cutoff."}, "structure": {"cell": {"a": 9.11, "b": 9.881, "c": 19.078}, "sites": [["Cs", "4a", 0.0835, 0.1916, 0.1267], ["Cs", "4a", 0.234, 0.667, 0.8273], ["Ba", "4a", 0.0643, 0.0358, 0.5056], ["Ba", "4a", 0.0856, 0.1535, 0.8852], ["Ba", "4a", 0.2529, 0.6708, 0.163], ["P", "4a", 0.0198, 0.8721, 0.0108], ["P", "4a", 0.1043, 0.9583, 0.7158], ["P", "4a", 0.1193, 0.9549, 0.2949], ["P", "4a", 0.2155, 0.5857, 0.4954], ["O", "4a", 0.002, 0.4864, 0.7233], ["O", "4a", 0.0321, 0.3021, 0.5565], ["O", "4a", 0.0355, 0.4893, 0.2289], ["O", "4a", 0.048, 0.7694, 0.0691], ["O", "4a", 0.0845, 0.8182, 0.6841], ["O", "4a", 0.1114, 0.0718, 0.6612], ["O", "4a", 0.1163, 0.7084, 0.506], ["O", "4a", 0.1183, 0.4629, 0.4589], ["O", "4a", 0.1495, 0.9887, 0.3722], ["O", "4a", 0.1435, 0.974, -0.001], ["O", "4a", 0.1654, 0.3934, 0.9397], ["O", "4a", 0.1726, 0.8106, 0.2789], ["O", "4a", 0.2207, 0.4697, 0.0637], ["O", "4a", 0.2281, 0.0568, 0.25]], "relaxed_in": "BEEF-vdW", "starting_structure": "a measured one from the Crystallography Open Database", "before_relaxation": {"space_group": "P2_12_12_1", "cell": {"a": 9.017, "b": 9.606, "c": 18.689}, "sites": [["Cs", "4a", 0.0827, 0.1917, 0.1283], ["Cs", "4a", 0.2325, 0.6683, 0.8304], ["Ba", "4a", 0.0671, 0.0263, 0.5092], ["Ba", "4a", 0.0837, 0.147, 0.8845], ["Ba", "4a", 0.2485, 0.6662, 0.163], ["P", "4a", 0.0193, 0.8733, 0.0101], ["P", "4a", 0.1033, 0.9589, 0.7141], ["P", "4a", 0.1192, 0.9559, 0.2944], ["P", "4a", 0.2122, 0.5924, 0.4945], ["O", "4a", 0.0076, 0.4829, 0.7265], ["O", "4a", 0.0327, 0.3072, 0.5587], ["O", "4a", 0.0329, 0.4915, 0.2318], ["O", "4a", 0.0467, 0.7639, 0.0676], ["O", "4a", 0.0872, 0.817, 0.68], ["O", "4a", 0.1141, 0.0754, 0.6603], ["O", "4a", 0.1149, 0.7193, 0.5041], ["O", "4a", 0.1158, 0.4661, 0.4591], ["O", "4a", 0.1437, 0.9924, 0.3729], ["O", "4a", 0.1456, 0.9754, 0.0007], ["O", "4a", 0.1679, 0.3882, 0.9384], ["O", "4a", 0.1747, 0.8087, 0.2803], ["O", "4a", 0.225, 0.4612, 0.0643], ["O", "4a", 0.2344, 0.0559, 0.2519]]}}, "values": {"volume_Å3_per_atom": 18.67, "density_g_per_cm3": 3.97, "formation_energy_eV_per_atom": -2.666, "band_gap_eV": 4.84, "least_direct_gap_eV": 4.84, "magnetic_order": "none"}, "measured": ["The calculation began from the structure of COD 7037898 (Li et al., Dalton Transactions, 2016, doi:10.1039/c5dt05026j)."], "notes_on_the_results": {"notes": ["Relaxed Cs₂Ba₃(P₂O₇)₂: space group P2_12_12_1, 92 atoms in the primitive cell, 18.67 Å³ per atom, 3.97 g/cm³", "Neighbours: Cs1 has 11 O at 3.01 to 3.71 Å [1 more O at 3.86 Å]. Cs2 has 10 O at 3.12 to 3.67 Å [1 more O at 3.94 Å]. Ba1 has 8 O at 2.67 to 3.27 Å. Ba2 has 7 O at 2.61 to 3.02 Å [2 more O at 3.67 to 3.72 Å]. Ba3 has 7 O at 2.71 to 2.95 Å [distorted BaO₇ pentagonal bipyramid]. P1, P2, P3 and P4 have 4 O at 1.52 to 1.67 Å. O1, O2, O4, O6, O10, O11, O12 and O13 have 1 P at 1.53 to 1.54 Å, 2 Ba at 2.67 to 3.02 Å and 1 Cs at 3.17 to 3.55 Å. O3 has 1 P at 1.52 Å, 1 Ba at 2.95 Å and 3 Cs (1 at 3.21, 1 at 3.56 and 1 at 3.57 Å). O5 has 1 P at 1.52 Å, 1 Ba at 2.61 Å and 2 Cs at 3.22 and 3.40 Å. O7 has 1 P at 1.53 Å, 2 Ba at 2.83 and 3.27 Å and 2 Cs at 3.12 and 3.71 Å. O8 and O14 have 2 P at 1.65 to 1.67 Å (131 to 134° apart) and 2 Cs at 3.01 to 3.34 Å. O9 has 1 P at 1.54 Å, 2 Ba at 2.70 and 2.80 Å and 2 Cs at 3.62 and 3.67 Å. The shortest Ba–P distance is 3.37 Å and Cs–P 3.52 Å.", "Formation energy: −2.666 eV per atom, from bcc Cs (space group Im-3m), bcc Ba (space group Im-3m), black P (space group Cmce; measured enthalpies usually start from red P or else from white P, which lies higher) and O₂ molecules.", "Magnetism: no moments survive from a start with parallel spins.", "Band gap (BEEF-vdW): 4.84 eV, direct, at Γ."]}, "run_times": {"this_calculation": ["The learned potential PET-MAD, first guess at the structure, which DFT may not use (92 atoms): 31 s on 4 vCPUs (AMD EPYC).", "VASP, BEEF-vdW single point, 2 runs (92 atoms): 34 min (4 k-points, spin-polarised, light settings) and 45 min (18 k-points) on 32 vCPUs (AMD EPYC).", "The learned potential PET-OMat, finite-difference Hessian to precondition DFT's relaxation (92 atoms): 43 s on 4 vCPUs (AMD EPYC).", "VASP, BEEF-vdW relaxation (92 atoms, 4 k-points, 4 steps): 71 min on 32 vCPUs (AMD EPYC).", "VASP, BEEF-vdW single point with band energies (92 atoms, 8 k-points, bands at 37 k-points): 79 min on 32 vCPUs (AMD EPYC).", "Together these used 122 vCPU-hours."]}}